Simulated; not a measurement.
{"subject": "Diffusion of one Al adatom at a close-packed step of Nb(110)", "series": ["Adatoms at a close-packed step of Nb(110), in which the adatom changes", "Al adatoms at a close-packed step of metals' bcc (110) faces, in which the substrate's metal changes"], "substrate": "The cell has Nb₈₀ and one adatom, in 11.33 × 12.24 Å at 90°, and is 25.0 Å high. It was cut from the bcc crystal (a = 3.271 Å in PBEsol), with close-packed rows along x, and its lowest 40 atoms are held. The slab is the vicinal (5 4 1) face, whose straight steps have no kinks and lie only four or five rows apart. The clean slab was relaxed in each semilocal method, also from one random shake, which found nothing lower by over 0.02 eV. No other reconstruction was tried, whatever the real face does.", "method": {"PBEsol": "Plane-wave PAW in the DFT code, with a cutoff of 420 eV (the middle of a smooth one), 3 × 3 k-points centred on Γ, Gaussian smearing of 0.15 eV extrapolated to zero, and a dipole correction. Sites and saddles were run without spin, unless a test of each found a lower magnetic state. Each site and saddle is converged to 0.03 eV/Å on DFT's own forces, and each saddle's DFT curvature along its path is negative or nearly zero, unless a doubt says otherwise. Forces had an SCF tolerance of 1e-6 eV an atom, which is looser than the default. Each energy had the default, and the program's search for lower electronic states. In a magnetic slab that search keeps the order of the slab's moments.", "r²SCAN+rVV10": "Converged in the same way at its own lattice constant (+0.7%), with a cutoff of 450 eV. Its points began at PBEsol's, and it had no search of its own for other sites or paths.", "RPBE": "Converged in the same way at its own lattice constant (+1.8%), with a cutoff of 420 eV. Its points began at PBEsol's, and it had no search of its own for other sites or paths.", "search": "The learned potential PET-MAD-S v1.6.0, corrected to this case's 35 PBEsol points, proposed the structures. From 26 unlike places it found 4 sites and traced 3 paths between sites, and 2 exchanges with one surface atom, of which DFT followed the lowest if it came within about 0.6 eV of the hops. Every energy here is DFT's, but which sites a saddle joins, and the stability of each point in other directions, rest on that corrected potential.", "left_out": "The energies have no zero-point or thermal part, and no spin–orbit coupling. The cell is neutral, and the surface has no defects but those named."}, "known_errors": ["Against 5 measured barriers along steps, r²SCAN+rVV10's median error is 35% (0.27 eV), and against 10 measured Ehrlich–Schwoebel barriers it is 0.15 eV (120% of their mean size), with 0.68 eV the worst. PBEsol's are 39% and 136%, and RPBE's 30% and 98%. Always guessing the median measured value would err by 18% and 0.05 eV (44%), so both miss our marks. It was noticed afterwards that one measured descent probably counts from a trap at the step's brink. Counted so, r²SCAN+rVV10's median error falls to 0.10 eV (85%), which still misses. Real steps have kinks, at which descent can be easier. On flat faces, mostly of metals, r²SCAN+rVV10's barriers have a median error of 26% against 87 measurements, which misses our mark of 20%.", "Against 26 measured adsorption energies of metal atoms, nearly all on metals, r²SCAN+rVV10's median error is 26% (0.53 eV; always guessing the measured median gives 15%), and it binds too strongly in 21. That misses our mark of 10%.", "A harder search from other starts, begun on another potential, was made for 7 random cases of this sort (1 slower one had not ended, and may do worse). It changed none of 27 barriers by over 0.03 eV, and 1 more had a value in only one of the searches. Rearranged structures are only met by chance, and it met one over 0.1 eV below the usual search's lowest in none of those cases.", "In 4 random cases at steps, one more layer with a finer k-mesh and more vacuum changed barriers by a mean of 0.02 eV (4% of their mean size) and at most 0.05 eV, and adsorption energies by a mean of 0.01 eV (1% or less of their mean size) and at most 0.01 eV. It changed one case's Ehrlich–Schwoebel barriers by more, from +0.09 to -0.06 eV by a hop, and from -0.07 to -0.16 by exchange. Wider terraces weren't tried. "], "meanings": "An adsorption energy is from the clean slab and the free atom, and is negative where the atom binds. The terrace's hop runs along the step, between the first and second rows behind the edge's own. A barrier for descending counts from the lowest site at the brink, or from the terrace's if the brink has none. An Ehrlich–Schwoebel barrier is the descent's saddle less that of the terrace's hop. In an exchange the adatom takes the place of an atom of the edge, and pushes it out to the step's foot. Exchange on the terrace and along the foot isn't covered, though on some (100) faces it is the terrace's easier move.", "doubts": ["Some of these results are doubtful; see the notes after them."], "energies_eV": {"barrier for hopping on the terrace": {"PBEsol": 0.262, "r²SCAN+rVV10": 0.262, "RPBE": 0.235}, "barrier for hopping along the step's foot": {"PBEsol": 0.401, "r²SCAN+rVV10": 0.414, "RPBE": 0.383}, "barrier for descending by a hop": {"PBEsol": 0.918, "r²SCAN+rVV10": 0.975, "RPBE": 0.861}, "Ehrlich–Schwoebel barrier, by a hop": {"PBEsol": 0.597, "r²SCAN+rVV10": 0.683, "RPBE": 0.548}, "barrier for descending by exchange": {"PBEsol": 0.449, "r²SCAN+rVV10": 0.318, "RPBE": 0.385}, "Ehrlich–Schwoebel barrier, by exchange": {"PBEsol": 0.128, "r²SCAN+rVV10": 0.025, "RPBE": 0.073}, "energy at the step's foot, from the terrace": {"PBEsol": -1.066, "r²SCAN+rVV10": -1.075, "RPBE": -0.974}, "adsorption energy at the step's foot": {"PBEsol": -4.676, "r²SCAN+rVV10": -4.698, "RPBE": -3.973}}, "agreement_between_methods": ["The barrier for hopping along the step's foot spans 0.031 eV among these 3 methods, or 8% of their mean size.", "The adsorption energy at the step's foot spans 0.725 eV among these 3 methods, or 16% of their mean size.", "Of descent by a hop and descent by exchange, descent by exchange is lower in PBEsol, r²SCAN+rVV10 and RPBE.", "They agree on the sign of each energy that more than one of them gives."], "rates_per_second": {"about": "At 25, 100, 250 and 400 °C, for crossing one copy of that saddle from the site that its barrier counts from, by transition-state theory with no tunnelling or recrossing. Every method takes PBEsol's prefactors, which treat the adatom alone, on a held slab, as a quantum harmonic oscillator. The prefactors haven't been checked against measurements, and an error of 0.1 eV in a barrier changes a rate 49-fold at 25 °C and 5.6-fold at 400 °C.", "hopping on the terrace": {"prefactor": "3.3e12, 3.3e12, 3.3e12, 3.3e12 (from vibrations of 2.8, 5.5 and 7.5 THz at the site, and 4.7 and 7.5 THz across the saddle)", "PBEsol": "1.2e8, 9.6e8, 9.8e9, 3.6e10", "r²SCAN+rVV10": "1.2e8, 9.6e8, 9.8e9, 3.6e10", "RPBE": "3.5e8, 2.2e9, 1.8e10, 5.7e10", "fastest_over_slowest": "2.9, 2.3, 1.8, 1.6"}, "hopping along the step's foot": {"prefactor": "4.5e12, 4.5e12, 4.4e12, 4.4e12 (from vibrations of 4.2, 6.2 and 7.7 THz at the site, and 5.8 and 7.8 THz across the saddle)", "PBEsol": "7.5e5, 1.7e7, 6.1e8, 4.4e9", "r²SCAN+rVV10": "4.5e5, 1.1e7, 4.6e8, 3.5e9", "RPBE": "1.5e6, 3.0e7, 9.1e8, 6.0e9", "fastest_over_slowest": "3.3, 2.6, 2, 1.7"}, "descending by a hop": {"prefactor": "5.5e12, 5.4e12, 5.4e12, 5.3e12 (from vibrations of 3.2, 5.5 and 7.8 THz at the site, and 3.8 and 6.7 THz across the saddle)", "PBEsol": "1.7e-3, 2.2e0, 7.7e3, 7.1e5", "r²SCAN+rVV10": "1.8e-4, 3.7e-1, 2.2e3, 2.7e5", "RPBE": "1.5e-2, 1.3e1, 2.7e4, 1.9e6", "fastest_over_slowest": "85, 35, 13, 7.1"}, "descending by exchange": {"prefactor": "3.3e12, 3.3e12, 3.3e12, 3.3e12 (assumed to be that for hopping on the terrace, so these rates may be tenfold off or more)", "PBEsol": "8.6e4, 2.8e6, 1.6e8, 1.4e9", "r²SCAN+rVV10": "1.4e7, 1.7e8, 2.8e9, 1.4e10", "RPBE": "1.0e6, 2.1e7, 6.4e8, 4.3e9", "fastest_over_slowest": "1.6e2, 59, 18, 9.6"}}, "sites_and_saddles_in_PBEsol": {"terrace site": {"nearest_neighbours_A": "1 Nb at 2.63, 1 Nb at 2.64, 1 Nb at 2.92, 1 Nb at 3.04", "distance_beyond_the_edge's_row_A": -3.91, "height_over_the_edge's_row_A": 2.06, "most_displaced_atom_of_the_slab": "Nb, by 0.09 Å", "adatom's_Bader_charge_e": 0.06, "adatom's_Hirshfeld_moment_muB": 0.0, "change_in_the_work_function_eV": -0.08, "atoms_around_the_adatom_A": "Al 0.00 0.00 0.00; Nb 1.07 0.94 -2.21; Nb -0.93 -1.81 -1.69; Nb -1.82 0.89 -2.11; Nb 1.91 -1.72 -1.62; Nb 0.04 -0.83 -4.10"}, "saddle on the terrace": {"energy_over_the_terrace_site_eV": 0.262, "nearest_neighbours_A": "1 Nb at 2.61, 1 Nb at 2.64", "distance_beyond_the_edge's_row_A": -3.88, "height_over_the_edge's_row_A": 2.17, "most_displaced_atom_of_the_slab": "Nb, by 0.16 Å", "adatom's_Bader_charge_e": 0.07, "adatom's_Hirshfeld_moment_muB": 0.0, "change_in_the_work_function_eV": -0.11, "adatom's_rough_share_of_the_motion_along_the_path": 0.96, "atoms_around_the_adatom_A": "Al 0.00 0.00 0.00; Nb -0.46 1.00 -2.37; Nb 0.58 -1.84 -1.80; Nb -2.24 -1.68 -1.72; Nb 2.37 0.85 -2.18; Nb -3.26 0.91 -2.26; Nb 3.38 -1.75 -1.76"}, "site at the brink": {"energy_over_the_terrace_site_eV": -0.059, "nearest_neighbours_A": "1 Nb at 2.61, 1 Nb at 2.66, 1 Nb at 2.92, 1 Nb at 2.99", "distance_beyond_the_edge's_row_A": -1.19, "height_over_the_edge's_row_A": 2.06, "most_displaced_atom_of_the_slab": "Nb, by 0.15 Å", "adatom's_Bader_charge_e": 0.1, "adatom's_Hirshfeld_moment_muB": 0.0, "change_in_the_work_function_eV": 0.0, "atoms_around_the_adatom_A": "Al 0.00 0.00 0.00; Nb -0.82 -1.70 -1.81; Nb 1.10 1.01 -2.20; Nb -1.75 0.96 -2.13; Nb 1.97 -1.48 -1.69; Nb 0.13 -0.81 -4.13"}, "saddle of the descent by a hop": {"energy_over_the_terrace_site_eV": 0.859, "nearest_neighbours_A": "1 Nb at 2.67, 1 Nb at 2.68", "distance_beyond_the_edge's_row_A": 1.1, "height_over_the_edge's_row_A": 1.91, "most_displaced_atom_of_the_slab": "Nb, by 0.10 Å", "adatom's_Bader_charge_e": 0.17, "adatom's_Hirshfeld_moment_muB": 0.0, "change_in_the_work_function_eV": -0.01, "adatom's_rough_share_of_the_motion_along_the_path": 0.95, "atoms_around_the_adatom_A": "Al 0.00 0.00 0.00; Nb -1.45 0.72 -2.13; Nb 1.50 0.73 -2.10; Nb 0.44 -1.18 -3.77; Nb 0.44 3.21 -2.44; Nb -2.40 -1.20 -3.85; Nb -0.50 1.46 -4.45; Nb -2.41 3.25 -2.47"}, "saddle of the descent by exchange": {"energy_over_the_terrace_site_eV": 0.39, "nearest_neighbours_A": "1 Nb at 2.61, 1 Nb at 2.70, 1 Nb at 2.71, 1 Nb at 2.86", "distance_beyond_the_edge's_row_A": -0.78, "height_over_the_edge's_row_A": 1.3, "most_displaced_atom_of_the_slab": "Nb, by 1.36 Å, with its neighbours 1 Nb at 2.39, 1 Al at 2.61, 1 Nb at 2.66 Å", "adatom's_Bader_charge_e": 0.03, "adatom's_Hirshfeld_moment_muB": 0.0, "change_in_the_work_function_eV": -0.02, "adatom's_rough_share_of_the_motion_along_the_path": 0.34, "atoms_around_the_adatom_A": "Al 0.00 0.00 0.00; Nb -0.24 -2.37 -1.07; Nb -1.42 1.69 -1.55; Nb 1.58 1.61 -1.50; Nb 2.48 -0.96 -1.05; Nb -2.97 -0.87 -1.13; Nb 0.58 -0.31 -3.29; Nb -2.24 -0.24 -3.49"}, "site at the step's foot": {"energy_over_the_terrace_site_eV": -1.066, "nearest_neighbours_A": "1 Nb at 2.64, 1 Nb at 2.77, 1 Nb at 2.79, 1 Nb at 2.93, 1 Nb at 3.09", "distance_beyond_the_edge's_row_A": 2.65, "height_over_the_edge's_row_A": -0.01, "most_displaced_atom_of_the_slab": "Nb, by 0.20 Å", "adatom's_Bader_charge_e": -0.02, "adatom's_Hirshfeld_moment_muB": 0.0, "change_in_the_work_function_eV": 0.04, "atoms_around_the_adatom_A": "Al 0.00 0.00 0.00; Nb 1.04 0.72 -2.32; Nb -0.88 2.59 -0.42; Nb -0.83 -2.00 -1.76; Nb -1.86 0.69 -2.16; Nb 1.84 2.44 -0.46; Nb 1.96 -1.91 -1.73"}, "saddle along the step's foot": {"energy_over_the_terrace_site_eV": -0.665, "nearest_neighbours_A": "1 Nb at 2.63, 1 Nb at 2.77, 1 Nb at 2.79", "distance_beyond_the_edge's_row_A": 2.72, "height_over_the_edge's_row_A": 0.09, "most_displaced_atom_of_the_slab": "Nb, by 0.15 Å", "adatom's_Bader_charge_e": 0.01, "adatom's_Hirshfeld_moment_muB": 0.0, "change_in_the_work_function_eV": 0.04, "adatom's_rough_share_of_the_motion_along_the_path": 0.94, "atoms_around_the_adatom_A": "Al 0.00 0.00 0.00; Nb -0.47 0.80 -2.46; Nb 0.47 2.67 -0.57; Nb 0.59 -1.94 -1.91; Nb 2.37 0.74 -2.25; Nb -2.19 -1.86 -1.82; Nb -2.22 2.53 -0.58; Nb -3.28 0.75 -2.34"}}, "clean_surface": {"work_function_eV": {"PBEsol": 4.31, "r²SCAN+rVV10": 4.35, "RPBE": 4.05}, "largest_Hirshfeld_moment_of_an_atom_muB": {"PBEsol": 0.0, "r²SCAN+rVV10": 0.54, "RPBE": 0.13}}, "free_atom": {"moment_muB": {"PBEsol": 1.0, "r²SCAN+rVV10": 1.0, "RPBE": 1.0}}, "notes_on_the_results": {"doubts": ["For the terrace site and saddle on the terrace, the program warned in r²SCAN+rVV10 that it couldn't confirm the electronic state as the lowest.", "The clean slab is magnetic in r²SCAN+rVV10 (up to 0.54 μB on an atom) and RPBE (up to 0.13 μB on an atom), but not in PBEsol. That magnetism may be an error of the functional, which its values then carry."]}, "run_times": ["r²SCAN+rVV10 relaxation of a bulk metal in the DFT code (1 atoms): 10 s on 8 vCPUs (AMD EPYC).", "r²SCAN+rVV10 relaxation of a clean slab (80 atoms): 3,319 s on 16 vCPUs (AMD EPYC).", "PBEsol relaxation of a bulk metal in the DFT code (1 atoms): 8 s on 8 vCPUs (AMD EPYC).", "PBEsol relaxation of a clean slab, 2 runs (80 atoms): 284 to 636 s each on 16 vCPUs (AMD EPYC).", "search for sites and paths on the learned potential PET-MAD-S v1.6.0 (81 atoms): 441 s on 8 vCPUs (AMD EPYC).", "PBEsol single points that steer the search in the DFT code, 4 runs (81 atoms): 13 to 18 s each on one H100.", "search for sites and paths on the learned potential PET-MAD-S v1.6.0, corrected to the DFT points so far, 3 runs (81 atoms): 140 to 561 s each on 8 vCPUs (AMD EPYC, Intel Xeon).", "PBEsol points that settle a minimum, and its search for lower states, in the DFT code, 3 runs (81 atoms): 36 to 50 s each on one H100.", "PBEsol points that settle a saddle, and its search for lower states, in the DFT code, 4 runs (81 atoms): 44 to 55 s each on one H100.", "PBEsol single point of a clean slab, with the search for lower states, in the DFT code (80 atoms): 527 s on 16 vCPUs (AMD EPYC).", "PBEsol states of a free atom in the DFT code (1 atoms): 65 s on 8 vCPUs (AMD EPYC).", "PBEsol single points for the adatom's vibrations in the DFT code, 6 runs (81 atoms): 19 to 26 s each on one H100.", "r²SCAN+rVV10 single point of a clean slab, with the search for lower states, in the DFT code (80 atoms): 2,177 s on 16 vCPUs (AMD EPYC).", "r²SCAN+rVV10 states of a free atom in the DFT code (1 atoms): 222 s on 8 vCPUs (AMD EPYC).", "r²SCAN+rVV10 points that settle a minimum, and its search for lower states, in the DFT code, 3 runs (81 atoms): 84 to 121 s each on one H100.", "r²SCAN+rVV10 points that settle a saddle, and its search for lower states, in the DFT code, 4 runs (81 atoms): 87 to 184 s each on one H100.", "RPBE relaxation of a bulk metal in the DFT code (1 atoms): 8 s on 8 vCPUs (AMD EPYC).", "RPBE relaxation of a clean slab, 2 runs (80 atoms): 337 to 969 s each on 16 vCPUs (AMD EPYC).", "RPBE single point of a clean slab, with the search for lower states, in the DFT code (80 atoms): 1,396 s on 16 vCPUs (AMD EPYC).", "RPBE states of a free atom in the DFT code (1 atoms): 41 s on 8 vCPUs (AMD EPYC).", "RPBE points that settle a minimum, and its search for lower states, in the DFT code, 3 runs (81 atoms): 54 to 71 s each on one H100.", "RPBE points that settle a saddle, and its search for lower states, in the DFT code, 4 runs (81 atoms): 57 to 83 s each on one H100."]}